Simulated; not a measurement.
{"formula": "Sc3Ir2In4", "space_group": "P-6", "property": "electric field gradients and quadrupole couplings", "method": {"name": "r²SCAN", "program": "dft", "known_error": "These runs use the DFT code's usual PAW data, as the ground state did."}, "notes": ["The gradients are for atoms at rest. Vzz is the tensor's principal value of largest size. A coupling is the size of eQVzz/h, for the isotope's tabulated quadrupole moment Q (Stone, IAEA, INDC(NDS)-0833, 2021). A site's number counts its element's sites in the structure's order.", "Spin–orbit coupling is left out, which can move the gradients at and beside Ir and In. In our tests it moved some heavy elements' by next to nothing, and Bi's in Bi₂Se₃ by over half.", "At Sc, In1 and In2, a coarser mesh of k-points may change the gradient by up to a quarter, or by 0.04 × 10²¹ V/m² where it is small.", "The gradients are those of the magnetic state, whose order, uneven filling of the orbitals or slight distortion can give a site a gradient or an asymmetry that the structure's symmetry forbids. Where it makes a site's atoms differ, the largest is given. An NQR line leaves out the hyperfine field of that order, which would split it."], "caution": "The crystal's structure or ground state is in some doubt; see the notes after the results.", "values": {"sites": {"Sc": {"Vzz_1e21_V_per_m2": 1.95, "asymmetry": 0.54, "isotope": "45Sc", "quadrupole_coupling_size_MHz": 10.4, "highest_NQR_line_MHz": 2.16}, "Ir1": {"Vzz_1e21_V_per_m2": 30.9, "asymmetry": 0.0, "Vzz_axis": "along c", "isotope": "191Ir", "quadrupole_coupling_size_MHz": 610, "highest_NQR_line_MHz": 305}, "Ir2": {"Vzz_1e21_V_per_m2": 35.0, "asymmetry": 0.0, "Vzz_axis": "along c", "isotope": "191Ir", "quadrupole_coupling_size_MHz": 690, "highest_NQR_line_MHz": 345}, "In1": {"Vzz_1e21_V_per_m2": 14.1, "asymmetry": 0.0, "isotope": "115In", "quadrupole_coupling_size_MHz": 264, "highest_NQR_line_MHz": 44.0}, "In2": {"Vzz_1e21_V_per_m2": -7.63, "asymmetry": 0.27, "isotope": "115In", "quadrupole_coupling_size_MHz": 142, "highest_NQR_line_MHz": 23.6}}}, "structure": {"cell": {"a": 7.814, "c": 3.415}, "sites": [["Sc", "3j", 0.0407, 0.4059, 0], ["Ir", "1a", 0, 0, 0], ["Ir", "1d", "1/3", "2/3", 0.5], ["In", "1f", "2/3", "1/3", 0.5], ["In", "3k", 0.2744, 0.27, 0.5]], "relaxed_in": "r²SCAN", "starting_structure": "a calculated one, made by putting other elements into a structure from the Materials Project or the Crystallography Open Database and relaxing it with the learned potential PET-OMat"}, "ground_state": {"method": "r²SCAN", "program": "dft", "energy_above_hull_meV_per_atom": 0, "magnetic_order": "ferromagnetic", "kind_of_order_is_decided_in_this_method": false}, "notes_on_the_results": {"notes": ["By Löwdin's projections in the DFT code, Ir1's d orbitals hold 8.19 electrons, and dxy + dx²−y² − (dxz + dyz)/2 − dz² is +0.15, with z along the axis of Vzz; Ir2's d orbitals hold 8.10 electrons, and dxy + dx²−y² − (dxz + dyz)/2 − dz² is +0.03, with z along the axis of Vzz. These counts move charge from anions to cations, so they compare only between sites with like neighbours, and to about 0.03 electron. A positive imbalance makes Vzz more positive, but uneven p orbitals, which aren't counted, often outweigh it.", "The gradient at Ir1 and Ir2 is less sure than the known error says.", "The remaining notes are on the crystal's structure and ground state.", "The magnetic order is undecided, since the lowest states are too close to rank with confidence. DFT often gives a metal weak moments that the real one lacks, so this one's may not be real."]}, "run_times": {"this_property": ["r²SCAN single point with electric field gradients (9 atoms, 2,592 k-points, spin-polarised): 3.5 min on 16 vCPUs (Intel Xeon).", "r²SCAN single point with electric field gradients on a coarser k-mesh as a check (9 atoms, 1,216 k-points, spin-polarised): 3.5 min on 4 vCPUs (Intel Xeon).", "r²SCAN single point (9 atoms, 720 k-points, spin-polarised): 57 s on 16 vCPUs (AMD EPYC).", "Together these used 85 vCPU-minutes."]}}